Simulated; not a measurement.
{"formula": "BiCuOSe", "space_group": "P4/nmm", "property": "sound speeds, the Debye temperature, and rough estimates of the thermal conductivity", "method": {"name": "Christoffel's equation for sound, starting from the crystal as relaxed in rVV10", "program": "VASP 6.6.1", "run_in": "rVV10", "by_quantity": ["Debye temperature, longitudinal speed of sound, transverse speed of sound: rVV10, from the elastic constants"], "in_general": "The elastic constants, from strained cells in the ground state's own method, give the speeds and the Debye temperature. Cahill's model gives the conductivity of a glass, and Slack's formula a rough one for the crystal, with no scattering calculated and the anharmonicity guessed from Poisson's ratio. In our test on 51 measured crystals, with r²SCAN's elastic constants, Slack's was typically off by a factor of 2.6, either way. The ground state's own program gives the stresses. Our own scripts fit the elastic constants to them, and apply the published formulas."}, "values": {"longitudinal_sound_speed_of_a_polycrystal_in_km/s": 3.64, "shear_sound_speed_of_a_polycrystal_in_km/s": 1.79, "Debye_mean_of_the_sound_speeds_in_km/s": 1.99, "highest_sound_speed_in_any_direction_in_km/s": 3.99, "lowest_sound_speed_in_any_direction_in_km/s": 1.56, "acoustic_impedance_of_a_polycrystal_in_MRayl": 30.4, "Debye_temperature_from_the_elastic_constants_in_K": 225, "least_lattice_thermal_conductivity_at_300_K_by_Cahill's_model_in_W/(m_K)": 0.55, "lattice_thermal_conductivity_at_300_K_by_Slack's_formula_in_W/(m_K)": 1.7}, "structure": {"origin_choice": 2, "cell": {"a": 3.982, "c": 9.209}, "sites": [["Bi", "2c", 0.25, 0.25, 0.3612], ["Cu", "2a", 0.75, 0.25, 0], ["O", "2b", 0.75, 0.25, 0.5], ["Se", "2c", 0.25, 0.25, 0.8257]], "relaxed_in": "rVV10", "starting_structure": "a calculated one from the Materials Project"}, "notes_on_the_results": {"notes": ["Sound, from the elastic constants by VASP's rVV10: in a polycrystal 3.64 km/s lengthwise and 1.79 in shear, from a bulk modulus of 74.6 GPa, a shear modulus of 26.9 GPa and a density of 8.36 g/cm³. Its acoustic impedance is 30.4 MRayl.", "The three waves' speeds in km/s are 3.99, 2.06 and 1.56 along a; 3.27, 1.56 and 1.56 along c. Over all directions they range from 1.56 to 3.99.", "Debye temperature: 225 K, from a mean speed of 1.99 km/s, which is over the single crystal's directions and weights the slowest waves most.", "Cahill's model gives 0.55 W/(m K) at 300 K for the conductivity that its lattice would have as a glass, which is roughly the least that it could have.", "Slack's formula gives 1.7 W/(m K) at 300 K, for 8 atoms in the primitive cell and a Grüneisen parameter of 2.05, which is only guessed from Poisson's ratio, 0.34. No scattering of phonons was calculated."]}, "run_times": {"this_calculation": ["The learned potential PET-OMat, finite-difference Hessian to precondition DFT's relaxation, 5 runs (8 atoms): 8 to 9 s each on 4 vCPUs (Intel Xeon), summing to 44 s.", "VASP, rVV10 relaxation in a fixed cell for the elastic constants, 5 runs (8 atoms, 2,312 k-points): from 5.7 min (2 steps) to 48 min (4 steps) on 16 vCPUs, summing to 2.2 h.", "VASP, rVV10 single point for the elastic constants (8 atoms, 2,312 k-points): 2.5 min on 16 vCPUs (AMD EPYC).", "Together these used 36 vCPU-hours."]}}